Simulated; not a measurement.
{"formula": "Co8Al", "space_group": "I4/mmm", "property": "magnetic moments under pressure", "method": {"name": "r²SCAN, from cells of slightly less and more volume with the shape and atoms relaxed, at 0 K", "program": "dft", "known_error": "In our tests of r²SCAN on three strongly magnetic metals, the net moment's fall with pressure was within 12% of the measured one in two of them, but three times too small in YFe₂, and in 29 crystals whose d ln m/d ln V was 1 or more, another meta-GGA found no magnetic order in half, and typically differed by a factor of two in the rest."}, "notes": ["The remaining notes are on the crystal's structure and ground state.", "r²SCAN puts the magnetic metals Cr, Fe and Co too low in energy beside many of their compounds, so one that has been made can seem unstable, most of all where that element is among its competing phases.", "r²SCAN can give a metal moments that are too large, or that the real one lacks, and can choose the wrong order."], "structure": {"cell": {"a": 7.509, "c": 3.536}, "sites": [["Co", "8h", 0.3285, 0.3285, 0], ["Co", "8i", 0.3389, 0, 0], ["Al", "2a", 0, 0, 0]], "relaxed_in": "r²SCAN", "starting_structure": "a calculated one from the Alexandria database"}, "values": {"log_moment_slope_with_log_volume": 0.41, "hydrostatic_bulk_modulus_GPa": 196}, "ground_state": {"method": "r²SCAN", "program": "dft", "energy_above_hull_meV_per_atom": 50, "magnetic_order": "ferromagnetic"}, "notes_on_the_results": {"notes": ["With 2% less and more volume (steps of 0.02 in ln V), and the shape and atoms relaxed, in the same magnetic order, the pressure changes by +4.11 and −3.74 GPa, which is a bulk modulus of 196 GPa. Each 1% of volume changes a by 0.33% and c by 0.34%.", "The integral of the spin density's size, which is 1.76 μB per atom, changes by −0.81% when squeezed and by +0.82% when stretched, so d ln m/d ln V is 0.41. The net moment changes by −0.095 and +0.098 μB per formula unit."]}, "run_times": {"this_property": ["r²SCAN relaxation in a fixed cell, 7 runs (9 atoms, 1,029 k-points, spin-polarised): from 15 s (1 step) to 27 s (3 steps) on 16 vCPUs (AMD EPYC), summing to 2.3 min."]}}